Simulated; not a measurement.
{"formula": "Dy5B2C5", "space_group": "P4/ncc", "property": "orbital make-up of the electronic states", "method": {"name": "r²SCAN, with Löwdin's projections of the states", "program": "our DFT code", "known_error": "In our tests on 61 crystals, our DFT code and VASP agreed within 0.05 eV on a centre and 1 point on a share nine times in ten, but another choice of orbitals often changes a share by 10 to 60% of itself, and typically moves a centre by 0.1 eV, or by 0.3 for an early metal's d and 0.7 for a metal's p."}, "notes": ["Our DFT code projects the states on free atoms' orbitals, made orthogonal by Löwdin's method, and our own script averages over energy, so counts and shares are approximate.", "A shell's centre is the mean energy of the middle 80% of its filled states, over all its element's atoms, and its marks are the means around their 10% and 90% points. Its count includes its share of the bonds, so a formally empty shell has one too.", "Energies are from the Fermi level, and states are counted down to −17 eV. A shell may have gaps between its marks, so its centre is a mean and needn't be a level. Weight in a distant band can pull a mark far out, and the centre too.", "Densities of states are of both spins, and are converged to about 5%, except beside narrow peaks and in dips. Those at the Fermi level are averaged over about 0.1 eV, so beside a steep edge they take in its tail.", "The rest of the states lies in shells that aren't named, such as most elements' outer s, or in no orbital, as between the atoms. Most metals' empty p shells aren't projected on, so their neighbours' counts and shares take in part of that weight.", "The d shell of Dy is wide enough to take in part of the neighbours' states, so its weight in the filled states and at the Fermi level can be too high.", "The remaining notes are on the crystal's structure and ground state.", "Dy is calculated as trivalent, with its 4f electrons held in the core, so their moment and levels are left out. Its PAW file is pslibrary's, regenerated with an added f projector that was set by agreement with VASP."], "values": {"filled_shells": {"Dy 5d": {"electrons_per_atom": 1.9, "centre_eV": null, "lower_mark_eV": null, "upper_mark_eV": -0.8}, "B 2p": {"electrons_per_atom": 2.3, "centre_eV": null, "lower_mark_eV": null, "upper_mark_eV": -3.1}, "C 2p": {"electrons_per_atom": 3.4, "centre_eV": -3.02, "lower_mark_eV": -5.3, "upper_mark_eV": -1.2}}, "states_at_the_fermi_level_per_eV_per_atom": 0.29, "mean_states_per_eV_per_atom_in_ranges_from_the_fermi_level": {"−1.5 to 0 eV": 0.32, "−0.3 to 0 eV": 0.24, "0 to 0.3 eV": 0.26, "0 to 1.5 eV": 0.23}, "shares_at_the_fermi_level_percent": {"Dy 5d": 73, "C 2p": 16, "B 2p": 8, "the rest": 3}, "states_at_the_fermi_level_per_eV_per_atom_of_its_element": {"Dy 5d": 0.5, "B 2p": 0.14, "C 2p": 0.11}}, "structure": {"origin_choice": 2, "cell": {"a": 8.138, "c": 10.721}, "sites": [["Dy", "4c", 0.25, 0.25, 0.1406], ["Dy", "16g", 0.0362, 0.6565, 0.1002], ["B", "8f", 0.0944, 0.9056, 0.25], ["C", "4c", 0.25, 0.25, 0.4012], ["C", "16g", 0.0521, 0.6482, 0.8755]], "relaxed_in": "r²SCAN", "starting_structure": "a calculated one from the Materials Project"}, "ground_state": {"method": "r²SCAN", "program": "our DFT code", "energy_above_hull_meV_per_atom": 0, "magnetic_order_without_4f_moments": "none"}, "notes_on_the_results": {"notes": ["Part of Dy 5d lies far down, among the s bands, which pull its lower mark down to −9.4 eV, and can pull its centre too, which comes out at −3.21 eV, so neither is given as a value.", "Part of B 2p lies far down, among the s bands, which pull its lower mark down to −11.6 eV, and can pull its centre too, which comes out at −6.08 eV, so neither is given as a value.", "Within 1.5 eV of the Fermi level the density of states, per eV and atom and averaged over about 0.1 eV, is highest (0.76) at −1.25 eV. It stays above half of that from −2.28 to −1.02 eV, which reaches beyond those 1.5 eV. Within 1.5 eV of the Fermi level it is lowest (0.057) at −0.50 eV."]}, "run_times": {"this_property": ["Our DFT code, r²SCAN single point with density of states (48 atoms, 100 k-points, 384-point k-mesh for the density of states): 3.6 min on 16 vCPUs (Intel Xeon)."]}}